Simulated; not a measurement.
{"formula": "Na3FeRh2O6", "space_group": "C2/m", "property": "refractive index and optical absorption", "method": {"name": "r²SCAN+U by independent particles, moved to HSE06's gap, without excitons, local fields, phonons or spin–orbit coupling", "program": "dft", "known_error": "We have no test on magnets, and in our tests on 54 other crystals with direct gaps over 1.2 eV, it missed the refractive index measured below the gap by 3% on average."}, "notes": ["In a magnet one shift for all transitions is crude, and those within an ion's own shell, which colour many such crystals, are missing.", "The onsets share the error of HSE06's gap. In our tests on 44 magnetic insulators of 3d metals, HSE06 missed the measured gap, mostly an edge of absorption, by 0.7 eV on average, and was usually too wide.", "The remaining notes are on the crystal's structure and ground state.", "In our tests on oxides, the gap in r²SCAN with a U missed measured ones by 0.5 eV on average, and was about as often too wide as too narrow.", "r²SCAN+U can choose the wrong magnetic order, or give one to a crystal that really has none."], "structure": {"cell": {"a": 5.324, "b": 9.221, "c": 5.515, "beta": 108.75}, "sites": [["Na", "2a", 0, 0, 0], ["Na", "4g", 0, 0.3305, 0], ["Fe", "2d", 0, 0.5, 0.5], ["Rh", "4h", 0, 0.1666, 0.5], ["O", "4i", 0.2362, 0, 0.7037], ["O", "8j", 0.2334, 0.3342, 0.7029]], "relaxed_in": "r²SCAN+U (U = 2.5 eV on Fe)", "starting_structure": "a calculated one from the Alexandria database"}, "values": {"refractive_index_at_long_wavelengths": 2.22, "electronic_permittivity": 4.93, "refractive_index_at_589_nm": 2.34, "refractive_index_at_589_nm_by_polarisation": {"perpendicular to the ab plane": 2.07, "along a": 2.46, "along b": 2.46}, "birefringence_at_long_wavelengths": 0.307, "birefringence_at_589_nm": 0.393, "abbe_number": 11, "onset_of_direct_absorption_at_1_per_μm_eV": 3.01, "onset_above_band_gap_eV": 0.09, "onset_of_direct_absorption_at_10_per_μm_eV": 3.02, "direct_absorption_at_589_nm_per_μm": 0, "efficiency_of_an_ideal_solar_cell_0.5_μm_thick_by_direct_absorption_percent": 4.4}, "ground_state": {"method": "r²SCAN+U", "program": "dft", "energy_above_hull_meV_per_atom": 0, "magnetic_order": "antiferromagnetic"}, "notes_on_the_results": {"notes": ["Every transition is moved up by 1.29 eV, which makes the least direct gap 3.01 eV, as in HSE06. The band gap in HSE06 is 2.91 eV, and without phonons nothing is absorbed between the two.", "The transition across r²SCAN+U's least direct gap is weak: its Kane energy 2|p|²/m is 0.13 eV, as a mean over polarisations. That is summed over the 2 transitions within about 0.03 eV of the lowest. No transition at that point up to 3.0 eV higher has a mean Kane energy of 1 eV. But absorption is strong just above that gap, so the transition across the least direct gap doesn't describe the edge.", "Some polarisation reaches 1 per μm at 3.01 eV, and at 3.15 eV all of them do, a spread of 0.14 eV. The first polarisation lies along b and the last perpendicular to the ab plane, 90° apart.", "Up to 10 eV, the mean ε₂, smoothed by 0.1 eV, has peaks of 1.6 at 3.1 eV, 4.1 at 4.4 eV, 6.2 at 6.1 eV and 9.7 at 7.3 eV.", "Sunlight (AM1.5G) offers 2.4 mA/cm² above the band gap of 2.91 eV, of which a film 500 nm thick on a mirror, with no reflection at its front, absorbs 1.8 by direct transitions. With only the radiative loss of a perfect absorber with that gap, a film's efficiency would be 4.4%."]}, "run_times": {"this_property": ["HSE06 single point with band energies (24 atoms, 30 k-points, bands at 8 k-points, spin-polarised): 88 s on 16 vCPUs (Intel Xeon).", "r²SCAN+U single point with independent-particle optics (24 atoms, 144 k-points, 204 bands, k·p interpolation between the k-points, spin-polarised): 2.4 min on 16 vCPUs (Intel Xeon).", "r²SCAN+U single point with independent-particle optics (24 atoms, 144 k-points, 1 k-point for the optics, 63 empty bands, spin-polarised): 93 s on 16 vCPUs (Intel Xeon).", "Together these used 86 vCPU-minutes."]}}